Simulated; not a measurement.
{"formula": "PbIrBr6", "space_group": "C2/m", "property": "electric field gradients and quadrupole couplings", "method": {"name": "r²SCAN+rVV10", "program": "dft", "known_error": "These runs use's own PAW data, which differ from the ground state's."}, "notes": ["The gradients are for atoms at rest. Vzz is the tensor's principal value of largest size. A coupling is the size of eQVzz/h, for the isotope's tabulated quadrupole moment Q (Stone, IAEA, INDC(NDS)-0833, 2021). A site's number counts its element's sites in the structure's order.", "Spin–orbit coupling is left out, which can move the gradients at and beside Pb and Ir. In our tests it moved some heavy elements' by next to nothing, and Bi's in Bi₂Se₃ by over half.", "We haven't compared a gradient at Pb with measurement, so the known error doesn't cover it."], "caution": "Some of these results are doubtful; see the notes after them.", "values": {"sites": {"Pb": {"Vzz_1e21_V_per_m2": -13.3, "asymmetry": 0.36}, "Ir": {"Vzz_1e21_V_per_m2": 16.6, "asymmetry": 0.51, "Vzz_axis": "along c", "isotope": "191Ir", "quadrupole_coupling_size_MHz": 327, "highest_NQR_line_MHz": 170}, "Br1": {"Vzz_1e21_V_per_m2": 35.3, "asymmetry": 0.85, "isotope": "79Br", "quadrupole_coupling_size_MHz": 264, "highest_NQR_line_MHz": 147}, "Br2": {"Vzz_1e21_V_per_m2": -36.2, "asymmetry": 0.96, "isotope": "79Br", "quadrupole_coupling_size_MHz": 270, "highest_NQR_line_MHz": 155}}}, "structure": {"cell": {"a": 8.286, "b": 9.689, "c": 7.316, "beta": 116.34}, "sites": [["Pb", "2a", 0, 0, 0], ["Ir", "2c", 0, 0, 0.5], ["Br", "4i", 0.2724, 0, 0.4423], ["Br", "8j", 0.1309, 0.1801, 0.7664]], "relaxed_in": "r²SCAN+rVV10", "starting_structure": "a calculated one from the Alexandria database"}, "ground_state": {"method": "r²SCAN+rVV10", "program": "dft", "energy_above_hull_meV_per_atom": 80, "magnetic_order": "none"}, "notes_on_the_results": {"notes": ["By Löwdin's projections in the DFT code, Ir's d orbitals hold 7.68 electrons, and dxy + dx²−y² − (dxz + dyz)/2 − dz² is +0.20, with z along the axis of Vzz. These counts move charge from anions to cations, so they compare only between sites with like neighbours, and to about 0.03 electron. A positive imbalance makes Vzz more positive, but uneven p orbitals, which aren't counted, often outweigh it.", "The gradient at Ir is less sure than the known error says.", "At Pb, Br1 and Br2, a coarser mesh of k-points may change the gradient by up to a quarter, or by 0.04 × 10²¹ V/m² where it is small.", "Where the asymmetry is near 1, Vzz's sign and axis say little.", "The remaining notes are on the crystal's structure and ground state.", "In our runs, under 1% of the halogen-rich crystals that began from a measured structure were metals without moments. So the real crystal may distort, split its valences or take moments, and have a gap, though HSE06 seldom opened one in such a metal's own structure."]}, "run_times": {"this_property": ["r²SCAN+rVV10 single point with electric field gradients (8 atoms, 1,600 k-points): 2.2 min on 4 vCPUs (Intel Xeon).", "r²SCAN+rVV10 single point with electric field gradients on a coarser k-mesh as a check (8 atoms, 768 k-points): 78 s on 4 vCPUs (Intel Xeon).", "r²SCAN+rVV10 single point (8 atoms, 360 k-points): 20 s on 16 vCPUs (Intel Xeon).", "Together these used 19 vCPU-minutes."]}}